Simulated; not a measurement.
{"formula": "Na2SiO3", "space_group": "Cmc2_1", "property": "relaxed structure and ground state", "method": {"name": "PBE+D3", "program": "dft", "in_general": "The crystal is relaxed with density functional theory in a plane-wave PAW code, using PBE+D3, with spin. That is PBE, a GGA functional, with the D3(BJ) correction for dispersion forces. DFT starts from a learned potential's guess (PET-MAD or PET-OMat) where that lies near the starting structure, and from the starting structure too where the guess goes far. A few collinear magnetic orders are tried wherever a moment survives, and the relaxation keeps the starting symmetry unless such an order lowers it. All this is at 0 K, for perfectly ordered crystals, without zero-point energy, spin–orbit coupling or a Hubbard U."}, "values": {"volume_Å3_per_atom": 12.81, "density_g_per_cm3": 2.64, "formation_energy_eV_per_atom": -2.42, "band_gap_eV": 4.05, "least_direct_gap_eV": 4.35, "magnetic_order": "none"}, "structure": {"cell": {"a": 10.509, "b": 6.078, "c": 4.813}, "sites": [["Na", "8b", 0.1654, 0.161, 0], ["Si", "4a", 0, 0.3413, 0.463], ["O", "4a", 0, 0.4121, 0.1222], ["O", "8b", 0.1307, 0.2106, 0.52]], "relaxed_in": "PBE+D3", "starting_structure": "a measured one from the Crystallography Open Database", "before_relaxation": {"space_group": "Cmc2_1", "cell": {"a": 10.43, "b": 6.02, "c": 4.81}, "sites": [["Na", "8b", 0.166, 0.161, 0], ["Si", "4a", 0, 0.334, 0.437], ["O", "4a", 0, 0.423, 0.105], ["O", "8b", 0.13, 0.214, 0.5]]}}, "measured": ["Measured at an unlisted temperature: a = 10.430 Å, b = 6.020 Å and c = 4.810 Å (Grund and Pizy, Acta Crystallographica 5, 837, 1952; COD 2310858). The relaxed volume is 1.8% larger. In the measured cell, the relaxed fractional coordinates put every atom within 0.08 Å of its measured place."], "notes_on_the_results": {"notes": ["Relaxed Na₂SiO₃: space group Cmc2_1, 12 atoms in the primitive cell, 12.81 Å³ per atom, 2.64 g/cm³", "Neighbours: Na has 5 O at 2.28 to 2.55 Å [distorted NaO₅ trigonal bipyramid]. Si has 4 O (2 at 1.61, 1 at 1.68 and 1 at 1.70 Å) [SiO₄ tetrahedron, angles 102 to 117°]. O1 has 2 Si at 1.68 and 1.70 Å (132° apart) and 2 Na at 2.39 Å. O2 has 1 Si at 1.61 Å and 4 Na at 2.28 to 2.55 Å. The shortest Na–Si distance is 3.03 Å, Si–Si 3.08 Å and Na–Na 3.10 Å.", "Formation energy: −2.420 eV per atom, from bcc Na (space group Im-3m), Si (space group Fd-3m) and O₂ molecules.", "Magnetism: no moments survive from a start with parallel spins.", "Band gap (PBE+D3): 4.05 eV, indirect, from the zone-boundary point k = (0, 0, 0.5) to Γ. The least direct gap is 4.35 eV, at Γ. Here k is in the reciprocal axes of the conventional cell."]}, "run_times": {"this_calculation": ["PBE+D3 single point, 2 runs (12 atoms): 9 s (72 k-points, spin-polarised) and 12 s (252 k-points) on 4 vCPUs (Intel Xeon).", "PBE+D3 relaxation (12 atoms, 72 k-points, 7 steps): 13 s on 4 vCPUs (Intel Xeon).", "PBE+D3 single point with band energies, 2 runs (12 atoms, 72 k-points): 16 s (bands at 15 k-points) and 28 s (bands at 86 k-points) on 4 vCPUs (Intel Xeon).", "s-dftd3, D3 dispersion energies at several volumes (12 atoms): 1 s on 4 vCPUs (Intel Xeon).", "Together these used 5.3 vCPU-minutes."]}}